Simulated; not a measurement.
{"formula": "Ca(HF)(AsF6)2", "space_group": "P2_1/c", "property": "electric field gradients and quadrupole couplings", "method": {"name": "r²SCAN", "program": "dft", "known_error": "In our tests on 74 crystals, 83 quadrupole couplings of various elements lay typically 10% from the measured ones, and within 25% four times in five, though small ones can be far off."}, "notes": ["The gradients are for atoms at rest. Vzz is the tensor's principal value of largest size. A coupling is the size of eQVzz/h, for the isotope's tabulated quadrupole moment Q (Stone, IAEA, INDC(NDS)-0833, 2021). A site's number counts its element's sites in the structure's order.", "Our tests had no ²H.", "The remaining notes are on the crystal's structure and ground state.", "The gap of a halide in r²SCAN is typically 25 to 35% too narrow, by our tests."], "caution": "The crystal's structure or ground state is in some doubt; see the notes after the results.", "values": {"sites": {"Ca": {"Vzz_1e21_V_per_m2": 1.32, "asymmetry": 0.58, "isotope": "43Ca", "quadrupole_coupling_size_MHz": 1.3, "highest_NQR_line_MHz": 0.269}, "As1": {"Vzz_1e21_V_per_m2": 6.08, "asymmetry": 0.16, "Vzz_axis": "towards a neighbouring F", "isotope": "75As", "quadrupole_coupling_size_MHz": 45.7, "highest_NQR_line_MHz": 23.0}, "As2": {"Vzz_1e21_V_per_m2": -6.48, "asymmetry": 0.63, "Vzz_axis": "towards a neighbouring F", "isotope": "75As", "quadrupole_coupling_size_MHz": 48.7, "highest_NQR_line_MHz": 25.9}, "H": {"Vzz_1e21_V_per_m2": 4.26, "asymmetry": 0.01, "isotope": "2H", "quadrupole_coupling_size_MHz": 0.295, "highest_NQR_line_MHz": 0.222}, "F1": {"Vzz_1e21_V_per_m2": 18.2, "asymmetry": 0.07}, "F2": {"Vzz_1e21_V_per_m2": 21.7, "asymmetry": 0.0}, "F3": {"Vzz_1e21_V_per_m2": 18.8, "asymmetry": 0.03}, "F4": {"Vzz_1e21_V_per_m2": 19.4, "asymmetry": 0.01}, "F5": {"Vzz_1e21_V_per_m2": 18.7, "asymmetry": 0.12}, "F6": {"Vzz_1e21_V_per_m2": 21.9, "asymmetry": 0.04}, "F7": {"Vzz_1e21_V_per_m2": 24.6, "asymmetry": 0.1}, "F8": {"Vzz_1e21_V_per_m2": 22.0, "asymmetry": 0.02}, "F9": {"Vzz_1e21_V_per_m2": 20.0, "asymmetry": 0.12}, "F10": {"Vzz_1e21_V_per_m2": 19.5, "asymmetry": 0.03}, "F11": {"Vzz_1e21_V_per_m2": 19.6, "asymmetry": 0.04}, "F12": {"Vzz_1e21_V_per_m2": 20.7, "asymmetry": 0.04}, "F13": {"Vzz_1e21_V_per_m2": 17.9, "asymmetry": 0.09}}}, "structure": {"cell": {"a": 9.602, "b": 9.384, "c": 10.519, "beta": 102.79}, "sites": [["Ca", "4e", 0.2453, 0.1635, -0.0125], ["As", "4e", 0.0059, 0.6696, 0.3227], ["As", "4e", 0.4983, 0.6317, 0.7028], ["H", "4e", 0.3171, 0.0342, 0.4083], ["F", "4e", 0.0398, 0.2549, 0.042], ["F", "4e", 0.0387, 0.5803, 0.1924], ["F", "4e", 0.1058, 0.2084, 0.7808], ["F", "4e", 0.1084, 0.546, 0.4304], ["F", "4e", 0.1477, 0.0666, 0.1774], ["F", "4e", 0.1476, 0.7192, 0.8367], ["F", "4e", 0.2616, 0.082, 0.4577], ["F", "4e", 0.3565, 0.7612, 0.202], ["F", "4e", 0.3528, 0.0304, 0.8063], ["F", "4e", 0.3939, 0.5192, 0.5855], ["F", "4e", 0.3898, 0.2569, 0.1839], ["F", "4e", 0.463, 0.5269, 0.8273], ["F", "4e", 0.4597, 0.2323, 0.9256]], "relaxed_in": "r²SCAN", "starting_structure": "a measured one from the Crystallography Open Database"}, "ground_state": {"method": "r²SCAN", "program": "dft", "energy_above_hull_meV_per_atom": 1, "magnetic_order": "none"}, "notes_on_the_results": {"notes": ["By Löwdin's projections, As1's p orbital along the axis of Vzz holds 0.56 electrons, and the two across it 0.56 each on average; As2's p orbital along the axis of Vzz holds 0.56 electrons, and the two across it 0.56 each on average. These counts move charge from anions to cations, so they compare only between sites with like neighbours, and to about 0.03 electron. In our tests an imbalance of under 0.2 electron followed the gradient poorly.", "The remaining notes are on the crystal's structure and ground state.", "The crystal's relaxation moved far from the starting structure."]}, "run_times": {"this_property": ["r²SCAN single point with electric field gradients (68 atoms, 40 k-points): 36 s on 16 vCPUs (AMD EPYC).", "r²SCAN single point (68 atoms, 40 k-points): 61 s on 16 vCPUs (AMD EPYC).", "Together these used 26 vCPU-minutes."]}}